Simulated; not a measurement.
{"formula": "LiCuF5", "space_group": "C2/c", "property": "a calculation that gave no result", "of": {"calculation": "a fit to the energies of spin orders", "settings": {"transition": "Néel"}}, "method": {"name": "a fit to the energies of spin orders, for the crystal as relaxed in r²SCAN", "program": "The DFT code for the ground state"}, "notes": ["The remaining notes are on the crystal's structure and ground state.", "r²SCAN can choose the wrong magnetic order, or give one to a crystal that really has none."], "caution": "The crystal's structure or ground state is in some doubt; see the notes after the results.", "structure": {"cell": {"a": 7.254, "b": 7.341, "c": 7.231, "beta": 117.02}, "sites": [["Li", "4e", 0, 0.1084, 0.25], ["Cu", "4c", 0.25, 0.25, 0], ["F", "4e", 0, 0.7144, 0.25], ["F", "8f", 0.1157, 0.2886, 0.1471], ["F", "8f", 0.1923, 0.0154, 0.99]], "relaxed_in": "r²SCAN", "starting_structure": "a calculated one from the Alexandria database"}, "ground_state": {"method": "r²SCAN", "program": "dft", "energy_above_hull_meV_per_atom": 68, "magnetic_order": "antiferromagnetic"}, "notes_on_the_results": {"notes": ["The calculation in r²SCAN gave no ordering temperature. The couplings were to be fitted to the energies of collinear orders. 16 runs were made, in cells of up to 28 atoms, of which 13 are left out, for moments that changed their sizes or directions. The k-meshes have 60 to 128 points. That leaves too few to fix the couplings, so there are no values. Spins that turn over or change size with their order don't follow a Heisenberg model.", "The remaining notes are on the crystal's structure and ground state.", "Without a U, the gap in r²SCAN of a compound with moments on an open d shell can be several times too narrow."]}, "run_times": {"this_calculation": ["r²SCAN single point, 27 runs (spin-polarised): from 9 s (14 atoms, 128 k-points) to 72 s (28 atoms, 64 k-points) on 16 vCPUs, summing to 9.8 min."]}}